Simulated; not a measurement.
{"formula": "TlMoCl6", "space_group": "R-3m", "property": "a calculation that gave no result", "of": {"calculation": "magnetocrystalline anisotropy", "settings": {"functional": "r2SCAN", "self-consistent": false}}, "method": {"name": "magnetocrystalline anisotropy, for the crystal as relaxed in r²SCAN+U+rVV10 (U = 2.7 eV on Mo)", "program": "dft"}, "notes": ["The remaining notes are on the crystal's structure and ground state.", "r²SCAN+U+rVV10 can choose the wrong magnetic order, or give one to a crystal that really has none."], "caution": "The crystal's structure or ground state is in some doubt; see the notes after the results.", "structure": {"cell": {"a": 9.298, "c": 8.413}, "sites": [["Tl", "3a", 0, 0, 0], ["Mo", "3b", 0, 0, 0.5], ["Cl", "18h", 0.1184, 0.8816, 0.6605]], "relaxed_in": "r²SCAN+U+rVV10 (U = 2.7 eV on Mo)", "starting_structure": "a calculated one, made by putting other elements into a structure from the Materials Project or the Crystallography Open Database and relaxing it with the learned potential PET-OMat"}, "ground_state": {"method": "r²SCAN+U+rVV10", "program": "dft", "energy_above_hull_meV_per_atom": 113, "magnetic_order": "ferromagnetic", "kind_of_order_is_decided_in_this_method": false}, "notes_on_the_results": {"notes": ["The anisotropy is not settled, since r²SCAN loses the gap that the crystal has in its ground state; and since the spins' response to spin–orbit coupling could not be solved in second variation. The finest k-mesh has 176 points, with a smearing of 0.1 eV.", "The remaining notes are on the crystal's structure and ground state.", "The crystal's strongest bonds, judged by their lengths, formed chains before its relaxation, and now form a three-dimensional network.", "The crystal lies 113 meV per atom above another structure of this formula, one from our own calculations in space group R3.", "The magnetic order is undecided, since the lowest states are too close to rank with confidence.", "The gap depends on the order: in r²SCAN+U+rVV10 and on the same k-points, another state, with opposed spins and no net moment, has a gap that is 0.21 eV wider.", "The gap in r²SCAN+U+rVV10 may be too narrow, but a U on Mo or W can also open a gap in a crystal that is really a metal."]}, "run_times": {"this_calculation": ["r²SCAN single point with force-theorem magnetic anisotropy, stopped by an error (8 atoms, 100 k-points, spin-polarised): 17 s on 16 vCPUs (Intel Xeon).", "r²SCAN single point, 2 runs (8 atoms, spin-polarised): 38 s (100 k-points) and 54 s (176 k-points) on 4 vCPUs (Intel Xeon).", "pymatgen, Ewald sums of magnetic dipoles: 1 s on 4 vCPUs (AMD EPYC).", "Together these used 11 vCPU-minutes."]}}